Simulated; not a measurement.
{"formula": "WRh5Pt6", "space_group": "Immm", "property": "electric field gradients and quadrupole couplings", "method": {"name": "r²SCAN", "program": "our DFT code", "known_error": "In our tests on 74 crystals, 83 quadrupole couplings of various elements lay typically 10% from the measured ones, and within 25% four times in five, though small ones can be far off."}, "notes": ["The gradients are for atoms at rest. Vzz is the tensor's principal value of largest size. A site's number counts its element's sites in the structure's order. The gradients are calculated with harder PAW data than usual, which can change the gradients at elements other than Pt by about a tenth.", "Spin–orbit coupling is left out, which can move the gradients at and beside W and Pt. In our tests it moved some heavy elements' by next to nothing, and Bi's in Bi₂Se₃ by over half."], "caution": "Some of these results are doubtful; see the notes after them.", "structure": {"cell": {"a": 3.866, "b": 7.812, "c": 11.622}, "sites": [["W", "2a", 0, 0, 0], ["Rh", "2d", 0.5, 0, 0.5], ["Rh", "4i", 0, 0, 0.3393], ["Rh", "4j", 0.5, 0, 0.1607], ["Pt", "4h", 0, 0.255, 0.5], ["Pt", "8l", 0, 0.2473, 0.167]], "relaxed_in": "r²SCAN", "starting_structure": "a calculated one from the Alexandria database"}, "values": {"sites": {"W": {"Vzz_1e21_V_per_m2": -1.93, "asymmetry": 0.73}, "Rh1": {"Vzz_1e21_V_per_m2": -2.48, "asymmetry": 0.85}, "Rh2": {"Vzz_1e21_V_per_m2": -0.88, "asymmetry": 0.25}, "Rh3": {"Vzz_1e21_V_per_m2": -1.89, "asymmetry": 0.22}}}, "ground_state": {"method": "r²SCAN", "program": "our DFT code", "energy_above_hull_meV_per_atom": 41, "magnetic_order": "none"}, "notes_on_the_results": {"notes": ["At Pt1, a coarser mesh of k-points changes the gradient by 14%.", "At Pt2, a coarser mesh of k-points changes the gradient by 11%.", "By Löwdin's projections, Pt1's d orbitals hold 8.83 electrons, and dxy + dx²−y² − (dxz + dyz)/2 − dz² is 0.00, with z along the axis of Vzz; Pt2's d orbitals hold 8.87 electrons, and dxy + dx²−y² − (dxz + dyz)/2 − dz² is +0.01, with z along the axis of Vzz. These counts move charge from anions to cations, so they compare only between sites with like neighbours, and to about 0.03 electron. A positive imbalance makes Vzz more positive, but uneven p orbitals, which aren't counted, often outweigh it.", "The gradient at Pt1 and Pt2 is what is left of large parts that cancel. In our repeats of gradients over 0.3 × 10²¹ V/m² that passed our other checks, our DFT code's and VASP's sizes differed by over a quarter at 3 of 36 sites of Pd and 12 of 55 of Pt.", "At W, Rh1, Rh2 and Rh3, a coarser mesh of k-points may change the gradient by up to a quarter, or by 0.04 × 10²¹ V/m² where it is small.", "Where the asymmetry is near 1, Vzz's sign and axis say little."]}, "run_times": {"this_property": ["Our DFT code, r²SCAN single point with electric field gradients, 2 runs (12 atoms, 800 eV cutoff): 19 s (540 k-points) and 47 s (1,080 k-points) on 16 vCPUs (AMD EPYC).", "Our DFT code, r²SCAN single point (12 atoms, 540 k-points): 18 s on 16 vCPUs (Intel Xeon).", "Together these used 22 vCPU-minutes."]}}